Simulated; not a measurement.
{"formula": "Rb2CdGeCl6", "space_group": "Fm-3m", "property": "electric field gradients and quadrupole couplings", "method": {"name": "r²SCAN+rVV10", "program": "dft", "known_error": "In our tests on 74 crystals, 83 quadrupole couplings of various elements lay typically 10% from the measured ones, and within 25% four times in five, though small ones can be far off."}, "notes": ["The gradients are for atoms at rest. Vzz is the tensor's principal value of largest size. A coupling is the size of eQVzz/h, for the isotope's tabulated quadrupole moment Q (Stone, IAEA, INDC(NDS)-0833, 2021).", "The remaining notes are on the crystal's structure and ground state.", "The gap of a halide in r²SCAN+rVV10 is typically 25 to 35% too narrow, by our tests."], "values": {"sites": {"Rb": {"Vzz_1e21_V_per_m2": 0.0}, "Cd": {"Vzz_1e21_V_per_m2": 0.0}, "Ge": {"Vzz_1e21_V_per_m2": 0.0}, "Cl": {"Vzz_1e21_V_per_m2": 12.1, "asymmetry": 0.0, "Vzz_axis": "along ⟨100⟩ (along its bonds to Cd and Ge)", "isotope": "35Cl", "quadrupole_coupling_size_MHz": 23.9, "highest_NQR_line_MHz": 11.9}}}, "structure": {"cell": {"a": 10.385}, "sites": [["Rb", "8c", 0.25, 0.25, 0.25], ["Cd", "4a", 0, 0, 0], ["Ge", "4b", 0.5, 0.5, 0.5], ["Cl", "24e", 0.2497, 0, 0]], "relaxed_in": "r²SCAN+rVV10", "starting_structure": "a calculated one from the Open Quantum Materials Database"}, "ground_state": {"method": "r²SCAN+rVV10", "program": "dft", "energy_above_hull_meV_per_atom": 42, "magnetic_order": "none"}, "notes_on_the_results": {"notes": ["Among the atoms of Cl, Vzz lies along 3 different directions.", "By Löwdin's projections, Cl's p orbital along the axis of Vzz holds 1.72 electrons, and the two across it 1.95 each on average. These counts move charge from anions to cations, so they compare only between sites with like neighbours, and to about 0.03 electron. In our tests such counts followed large changes of a gradient, but not always those of about 10%."]}, "run_times": {"this_property": ["r²SCAN+rVV10 single point with electric field gradients (10 atoms, 5×5×5 k-mesh): 18 s on 4 vCPUs (Intel Xeon).", "r²SCAN+rVV10 single point (10 atoms, 5×5×5 k-mesh): 18 s on 4 vCPUs (Intel Xeon).", "Together these used 2.4 vCPU-minutes."]}}